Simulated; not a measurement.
{"formula": "ScTaO4", "space_group": "P2/c", "property": "vacancy", "of": {"defect": "Sc vacancy", "charge": 0}, "method": {"name": "r²SCAN supercell, relaxed in a fixed cell", "program": "dft", "known_error": "In 25 pure metals the vacancy's energy was 0.3 eV from the measured one on average and up to 1.1 eV off, and five vacancies other than O's in compounds with a gap were 0.2 to 1.1 eV too low; no alloy or metallic compound was checked, and of magnetic compounds only two oxides, whose O vacancies were 0.3 and 0.9 eV too high."}, "notes": ["It is in a supercell of 96 atoms that repeats every 11.2 Å.", "In the compound the chemical potential of Sc is at most its element's, and wherever it is lower, the vacancy costs less by as much.", "Only the neutral defect was calculated, though in a crystal with a gap a charged one may cost less.", "The values leave out spin–orbit coupling.", "The remaining notes are on the crystal's structure and ground state.", "In a wide-gap oxide of Ti, V, Nb, Ta, Mo or W, the gap in r²SCAN is typically 0 to 15% below the measured edge of absorption, by our tests."], "caution": "Some of these results are doubtful; see the notes after them.", "values": {"formation_energy_with_its_atom_put_in_its_element_eV": 14.54, "the_same_with_no_atom_moved_eV": 16.65, "element_as": "hcp Sc (space group P6_3/mmc, ferromagnetic in r²SCAN, unlike the real metal; the moments lower that metal by about 40 meV per Sc atom)", "change_of_net_moment_muB": 1.0}, "structure": {"cell": {"a": 4.806, "b": 5.69, "c": 5.111, "beta": 91.41}, "sites": [["Sc", "2e", 0, 0.177, 0.25], ["Ta", "2f", 0.5, 0.6777, 0.25], ["O", "4g", 0.2358, 0.1159, 0.5944], ["O", "4g", 0.2824, 0.3932, 0.0646]], "relaxed_in": "r²SCAN", "starting_structure": "a calculated one from the Materials Project"}, "ground_state": {"method": "r²SCAN", "program": "dft", "energy_above_hull_meV_per_atom": 0, "magnetic_order": "none"}, "notes_on_the_results": {"notes": ["Relaxing moves the nearest atoms: 6 O by between 0.28 Å inwards and 0.20 Å outwards. That counts only the distance from the site, and the whole move is up to 1.47 Å. The distances that shorten by 0.4 Å or more, to under 3.6 Å, are 1 O–O from 2.91 to 1.33 Å, 1 O–Sc from 3.85 to 3.05 Å, 1 O–Ta from 4.30 to 3.06 Å, 1 O–Sc from 3.76 to 3.28 Å, 1 O–O from 2.93 to 2.45 Å, 1 O–O from 3.15 to 2.70 Å and 2 more, which may include new bonds.", "The crystal's gap in r²SCAN is 4.66 eV, and the vacancy leaves 1.0 electrons in it, about 0.5 eV above the valence band, and 1.0 empty states in it, about 1.9 eV above the valence band, and 2.0 empty states in it, about 4.3 eV above the valence band. Further empty levels lie down to about 0.2 eV under the conduction band, and further filled levels lie up to about 0.1 eV above the valence band.", "Many real oxides, nitrides and halides trap a hole on one or two anions beside a cation's vacancy, and a functional without exact exchange tends to spread it. So such a vacancy's empty levels may lie much deeper in the gap, and nothing here shows that it is a shallow acceptor.", "A learned potential (PET-OMat) gave DFT its first guess. It also pushed the atoms around this vacancy to look for other minima, and the lowest that it reached in that way led DFT to a higher form. Four further starting structures for DFT had a new bond between two of the vacancy's anions. One of those gave the lowest form. Also relaxed: the same site from a pushed guess, 0.17 eV higher (its largest move is O's 0.80 Å and its shortest new contact is O–O at 1.32 Å); the same site from a starting structure with bonded anions, 0.42 eV higher (its largest move is O's 1.39 Å, its shortest new contact is O–O at 1.32 Å and its highest filled level lies about 0.4 eV above the valence band); the same site from a starting structure with bonded anions, 0.49 eV higher (its largest move is O's 1.70 Å, its shortest new contact is O–O at 1.33 Å and its highest filled level lies about 0.5 eV above the valence band); the same site from its first guess, 1.19 eV higher.", "The remaining notes are on the crystal's structure and ground state.", "Learned potentials relaxed some other structures of this formula and put them higher, and DFT didn't calculate them, so one may still be lower."]}, "run_times": {"this_property": ["The learned potential PET-OMat, relaxations of a supercell with a vacancy (95 atoms, 1 defect position): 56 s on 16 vCPUs (Intel Xeon).", "r²SCAN relaxation in a fixed cell, 13 runs (9 k-points): from 57 s (95 atoms, 5 steps) to 3.1 min (95 atoms, spin-polarised, 12 steps) on 16 vCPUs (AMD EPYC), summing to 24 min.", "r²SCAN single point, 16 runs (95 atoms, spin-polarised): from 42 s to 2.3 min (both of those: 9 k-points) on 16 vCPUs (AMD EPYC), summing to 21 min.", "r²SCAN single point, 2 runs (12 atoms): 8 s (72 k-points) and 10 s (128 k-points) on 4 vCPUs (AMD EPYC).", "Together these used 12 vCPU-hours.", "Its runs, timed or not, include those on the perfect crystal, but not any shared ones behind its element's energy."]}}